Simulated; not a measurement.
{"conductor": "NiSi (MnP type)", "space_group": "Pnma", "boundary": "(110) twin boundary", "disorientation_deg": 67, "guest": "Al in place of Si", "series": ["The resistance that guests add to the (110) twin boundary of NiSi (MnP type)", "The resistance that Al adds to conductors' grain boundaries"], "method": "Landauer transmission at zero bias between two semi-infinite perfect crystals, from plane-wave PAW DFT in our DFT code, in r²SCAN, PBEsol and LAK (the meta-GGA of Lebeda, Aschebrock and Kümmel), all on one structure. The junction's potential comes from a slab of 138 atoms, with about 15 Å or more of each crystal, k-points that span 38 Å or more, a Gaussian smearing of 0.1 eV and no search for lower electronic states. Each crystal's potential comes from a bulk run of its own. The plane waves fade out smoothly around 480 eV in r²SCAN, 360 eV in PBEsol and 570 eV in LAK. The conductance per area, G, is averaged over the electrons' energies at 300 K, with the atoms at rest, and is summed over 1,124 inequivalent k-points in r²SCAN, which the program refined. With G₁ and G₂ the perfect crystals' ballistic conductances, the specific resistance is 1/G − (1/G₁ + 1/G₂)/2, a formula that takes the arriving electrons' directions to be randomised. 1 fΩ m² is 10⁻¹⁵ Ω m². Those sizes and methods are of the cell with 2.94 guests per nm². The clean boundary has the same cutoffs, in its own repeat.", "structure_found_by": "The clean boundary is flat, ordered and at 0 K. 999 trials on interatomic potentials, ranked by the learned potential PET-MAD, proposed its forms, at the crystal's own composition. r²SCAN relaxed the best in a periodic bicrystal, whose boundaries are about 13 Å apart, and this is the lowest that ended soundly, or the simplest that ties with it. It was then set between two perfect crystals at r²SCAN's lattice, which were held at the offset of that bicrystal's grains, and r²SCAN relaxed the 18 Å between them again, in a slab with about 7 Å or more of each. At 1.47 guests per nm², a learned potential proposed the guest's sites, r²SCAN relaxed 5 of them, and the lowest sound one was taken. Each denser cell starts from that site in a smaller repeat, with no new search, so it needn't be the lowest form at its coverage, and whether it would form wasn't calculated. Every cell was relaxed as a bicrystal with guests at one of its two boundaries, whose grains could part and slide, and then between perfect crystals as the clean one was. The guests are an ordered array, and not a random one. The dilute guest had no moment over 0.1 μB, so no cell has spin.", "tests": "On 15 ordered grain boundaries in 11 conductors, 25 Å of each crystal in the slab changed the resistance by at most 0.5%. Relaxing a region about 10 Å thicker around each of those boundaries changed its resistance by at most 2%. As a second code, SIESTA with TBtrans repeated 200 of our smaller ordered boundaries in PBEsol, on the same structures and by the same formula. Of those, 95 had a guest, and 183 were drawn at random. It gave no result on 2 more. Our DFT code's whole resistance differed from SIESTA's by a median 1.3%, and by at most 20%. In seven null tests, in which the guest was the host's own atom in a shaken supercell, the resistance came within 1.5% of the clean boundary's, and our margin for a real change is twice that. Without the refined run, what the guests add in the main method moved by a median 0.2% of the clean boundary's resistance, and by at most 3%, in 51 cells of 19 cases. A null test at copper's coherent twin was then 3.6% off, so without that run the margin is 7% at a boundary that reflects under a tenth.", "lab_check": "We found no usable measurement of what a known amount of an impurity adds to a boundary's resistance. On elemental metals' clean boundaries this method missed its lab check, as in earlier studies, since real polycrystals resisted up to several times as much.", "the_dilute_site": {"about": "In r²SCAN, PBEsol and RPBE, on r²SCAN's structures, scaled to each method's lattice, at a fixed length and at 0 K. A negative energy favours the boundary over the guest's lowest such site in the bulk. In 20 tests, twice the area moved such an energy by about 0.04 eV on average (3 to 6% of the mean size), and by 0.2 eV at most. The lab check above isn't of these energies.", "sort": "in place of Si", "distance_from_the_boundary's_plane_A": 0.41, "segregation_energy_eV": {"r²SCAN": -0.33, "PBEsol": -0.29, "RPBE": -0.29}}, "by_coverage": [{"guests_per_nm2": 1.47, "guests'_spacing_along_their_rows_and_between_those_A": [8.3, 8.2], "doubts": ["Some of these results are doubtful; see the notes after them."], "results": {"r²SCAN": {"specific_resistance_fOhm_m2": 1.18, "conductance_per_fOhm_m2": 0.3528, "perfect_crystal's_ballistic_conductance_per_fOhm_m2": 0.605, "percent_of_channels_reflected": 41.7, "program's_estimate_of_the_k_sum's_error_in_the_conductance_percent": 0.6}, "PBEsol": {"specific_resistance_fOhm_m2": 1.15, "conductance_per_fOhm_m2": 0.3609, "perfect_crystal's_ballistic_conductance_per_fOhm_m2": 0.617, "percent_of_channels_reflected": 41.5, "program's_estimate_of_the_k_sum's_error_in_the_conductance_percent": 0.6}, "LAK": {"specific_resistance_fOhm_m2": 1.2, "conductance_per_fOhm_m2": 0.3481, "perfect_crystal's_ballistic_conductance_per_fOhm_m2": 0.599, "percent_of_channels_reflected": 41.9, "program's_estimate_of_the_k_sum's_error_in_the_conductance_percent": 0.6}}, "clean_boundary's_specific_resistance_fOhm_m2": {"r²SCAN": 1.17, "PBEsol": 1.15, "LAK": 1.19}, "added_resistance_fOhm_m2": {"r²SCAN": 0.01, "PBEsol": 0.0, "LAK": 0.02}, "added_as_percent_of_the_clean": {"r²SCAN": 1, "PBEsol": 0, "LAK": 1}, "agreement": "The change is within our margin of 3% in every method.", "in_r²SCAN": {"guest's_neighbours_within_1.25_times_its_shortest_bonds_A": {"Ni": [2.39, 2.41, 2.41, 2.42, 2.5, 2.64, 2.66], "Si": [2.52, 2.61, 2.66]}, "widening_over_the_clean_boundary_A": 0.0, "grains'_slide_from_the_start_A": 0.0, "largest_change_in_a_distance_under_3.5_A_from_the_start_A": 0.01, "guest's_Bader_charge_e": 2.02}, "notes_on_the_results": {"doubts": ["In r²SCAN and PBEsol and LAK this cell or the clean one lacks the second, refined self-consistent run, so their difference is less sure."]}}, {"guests_per_nm2": 2.94, "guests'_spacing_along_their_rows_and_between_those_A": [5.6, 6.1], "doubts": ["Some of these results are doubtful; see the notes after them."], "results": {"r²SCAN": {"specific_resistance_fOhm_m2": 1.27, "conductance_per_fOhm_m2": 0.342, "perfect_crystal's_ballistic_conductance_per_fOhm_m2": 0.605, "percent_of_channels_reflected": 43.5, "program's_estimate_of_the_k_sum's_error_in_the_conductance_percent": 0.6}, "PBEsol": {"specific_resistance_fOhm_m2": 1.22, "conductance_per_fOhm_m2": 0.3517, "perfect_crystal's_ballistic_conductance_per_fOhm_m2": 0.616, "percent_of_channels_reflected": 42.9, "program's_estimate_of_the_k_sum's_error_in_the_conductance_percent": 0.6}, "LAK": {"specific_resistance_fOhm_m2": 1.3, "conductance_per_fOhm_m2": 0.3367, "perfect_crystal's_ballistic_conductance_per_fOhm_m2": 0.599, "percent_of_channels_reflected": 43.8, "program's_estimate_of_the_k_sum's_error_in_the_conductance_percent": 0.6}}, "clean_boundary's_specific_resistance_fOhm_m2": {"r²SCAN": 1.17, "PBEsol": 1.15, "LAK": 1.19}, "added_resistance_fOhm_m2": {"r²SCAN": 0.1, "PBEsol": 0.07, "LAK": 0.11}, "added_as_percent_of_the_clean": {"r²SCAN": 9, "PBEsol": 6, "LAK": 10}, "agreement": "All 3 methods with a value have it raise the resistance, by 6% to 10%.", "in_r²SCAN": {"guest's_neighbours_within_1.25_times_its_shortest_bonds_A": {"Ni": [2.39, 2.4, 2.42, 2.42, 2.5, 2.65, 2.67], "Si": [2.52, 2.6, 2.67]}, "widening_over_the_clean_boundary_A": 0.0, "grains'_slide_from_the_start_A": 0.01, "largest_change_in_a_distance_under_3.5_A_from_the_start_A": 0.07, "guest's_Bader_charge_e": 2.02}, "notes_on_the_results": {"doubts": ["In r²SCAN and PBEsol and LAK this cell or the clean one lacks the second, refined self-consistent run, so their difference is less sure."]}}], "the_boundary": {"about": "In r²SCAN, for the clean boundary in the periodic bicrystal. A bond joins unlike atoms within 2.94 Å. An atom is disturbed if its neighbours lie, as a root mean square, over a tenth of the shortest bond from their places in either grain.", "lattice_constants_A": [5.111, 3.345, 5.569], "energy_J_m2": 0.647, "excess_volume_A3_per_A2": -0.05, "repeat's_area_A2": 34.0, "the_boundary's_plane_is": "a glide plane", "disturbed_atoms_per_nm2": 35.3, "net_bonds_missing_per_nm2": 0.0, "shortest_distances_A": {"bicrystal": {"Ni–Ni": 2.6, "Ni–Si": 2.25, "Si–Si": 2.5}, "bulk": {"Ni–Ni": 2.64, "Ni–Si": 2.26, "Si–Si": 2.65}}}, "structure_at_2.94_guests_per_nm2": {"guest's_place_among_the_atoms_between_counted_from_0": 24, "repeat_in_the_plane_A": [[5.5689, 0.0, 0.0], [0.0, 6.1081, 0.0]], "lower_crystal": {"fills_the_heights_below_A": 3.462, "vectors_A": [[5.5689, 0.0, 0.0], [0.0, 6.1081, 0.0], [0.0, -1.8314, 2.7987]], "atoms_A": [["Ni", 8.011, 5.075, 5.583], ["Ni", 5.227, 6.232, 8.338], ["Ni", 5.907, 8.37, 9.738], ["Ni", 8.692, 7.213, 6.982], ["Si", 4.639, 5.807, 6.062], ["Si", 7.423, 5.5, 7.86], ["Si", 9.279, 7.638, 9.259], ["Si", 6.495, 7.945, 7.461]]}, "atoms_between_A": [["Si", 3.713, 5.2, 3.666], ["Ni", 0.341, 5.928, 4.14], ["Ni", 3.127, 2.945, 4.175], ["Si", 0.931, 3.677, 4.663], ["Si", 1.862, 1.227, 5.056], ["Ni", 5.228, 1.966, 5.529], ["Ni", 2.442, 5.081, 5.591], ["Si", 4.643, 5.808, 6.06], ["Si", 3.718, 3.369, 6.454], ["Ni", 0.336, 4.09, 6.952], ["Ni", 3.126, 1.111, 6.988], ["Si", 0.935, 1.844, 7.438], ["Si", 1.823, 5.524, 7.857], ["Ni", 5.226, 0.145, 8.324], ["Ni", 2.448, 3.262, 8.361], ["Si", 4.649, 4.029, 8.906], ["Si", 3.705, 1.555, 9.257], ["Ni", 0.337, 2.303, 9.666], ["Ni", 3.122, 5.445, 9.714], ["Si", 0.892, 6.108, 10.302], ["Si", 1.887, 3.754, 10.604], ["Ni", 2.38, 1.514, 11.145], ["Ni", 5.296, 4.294, 11.232], ["Si", 4.546, 2.152, 11.574], ["Al", 3.718, 5.857, 12.11], ["Ni", 0.367, 0.606, 12.534], ["Ni", 3.083, 3.587, 12.563], ["Si", 0.961, 2.798, 12.94], ["Si", 1.732, 5.188, 13.507], ["Ni", 2.465, 1.291, 13.86], ["Ni", 5.181, 4.48, 13.863], ["Si", 4.652, 0.645, 14.446], ["Si", 3.688, 3.028, 14.784], ["Ni", 0.348, 2.35, 15.277], ["Ni", 3.125, 5.326, 15.359], ["Si", 0.903, 4.583, 15.804], ["Si", 1.864, 0.945, 16.159], ["Ni", 5.23, 0.198, 16.693], ["Ni", 2.44, 3.18, 16.732], ["Si", 4.626, 2.457, 17.182], ["Si", 3.717, 4.888, 17.608], ["Ni", 0.342, 4.157, 18.069], ["Ni", 3.125, 1.031, 18.105], ["Si", 0.936, 0.308, 18.599], ["Si", 1.861, 2.749, 18.995], ["Ni", 5.23, 2.02, 19.459], ["Ni", 2.446, 5.014, 19.522], ["Si", 4.648, 4.276, 19.999], ["Si", 3.718, 0.617, 20.391], ["Ni", 0.345, 5.995, 20.877], ["Ni", 3.128, 2.868, 20.913], ["Si", 0.93, 2.141, 21.387]], "upper_crystal": {"fills_the_heights_above_A": 21.591, "vectors_A": [[-5.5689, 0.0, 0.0], [0.0, -6.1081, 0.0], [0.0, 1.8314, 2.7987]], "atoms_A": [["Ni", -2.444, 1.035, 18.114], ["Ni", 0.34, -0.122, 20.87], ["Ni", -0.34, -2.26, 22.269], ["Ni", -3.125, -1.103, 19.514], ["Si", 0.928, 0.303, 18.593], ["Si", -1.856, 0.61, 20.391], ["Si", -3.712, -1.528, 21.79], ["Si", -0.928, -1.835, 19.992]]}}, "run_times": ["r²SCAN relaxation between two leads, in our DFT code (92 atoms): 12 s on one H200.", "r²SCAN relaxation of a bicrystal and its third vector, in our DFT code (144 atoms): 66 s on 32 vCPUs (AMD EPYC).", "r²SCAN relaxation of a bicrystal and its third vector, in our DFT code (144 atoms): 18 s on one H200.", "r²SCAN relaxation between two leads, in our DFT code, 2 runs (92 to 184 atoms): 74 to 175 s each on 32 vCPUs (AMD EPYC).", "r²SCAN transmission in our DFT code, 3 runs (138 to 276 atoms): 1,313 to 11,182 s each on 32 vCPUs (AMD EPYC, Intel Xeon).", "PBEsol transmission in our DFT code, 3 runs (138 to 276 atoms): 1,944 to 4,713 s each on 32 vCPUs (AMD EPYC, Intel Xeon).", "LAK transmission in our DFT code, 3 runs (138 to 276 atoms): 4,557 to 30,073 s each on 32 vCPUs (AMD EPYC 9755, Intel Xeon).", "r²SCAN relaxation of a bicrystal and its third vector, in our DFT code, 2 runs (72 atoms): 42 to 75 s each on 16 vCPUs (AMD EPYC)."]}